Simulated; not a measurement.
{"formula": "LaCr3Ti4O12", "space_group": "Im-3", "property": "optical response and colour of a metal", "method": {"name": "r²SCAN+U (U = 1 eV on Cr and 1.4 eV on Ti)", "program": "dft", "known_error": "In our tests on 21 metals, its reflectance near 633 nm missed the measured one by 4 percentage points in the median, but by 19 to 28 in copper, TiN and AuAl₂, and in an earlier test by 38 in VN."}, "notes": ["The spectrum is that of independent particles, without local fields or spin–orbit coupling. The free electrons' damping isn't calculated, but taken as 0.1 eV. The transitions between bands are smeared by 0.1 eV, and their lifetimes, which would smooth peaks and dips, are left out.", "A reflectance is a flat surface's at normal incidence, and the colour is that of its mirror reflection in daylight. They and ε are means over polarisations. The film is free-standing and has that mean ε, and the sunlight is AM1.5G. The sphere is far smaller than the wavelength, and a value for a range is a mean over photon energy. The dip is the lowest clear local minimum from 390 to 750 nm, and its place is only rough.", "These are the figures of the magnetic order that is given, and can change much with that order. The plasma energy and colour can be far off if the moments are false. r²SCAN+U misplaces the f levels of La, so the transitions from or to them are unreliable.", "The lowest plasmon is taken as the first energy at which ε₁ rises through zero with an ε₂ under 2, or under 5 if that zero is sharp. The strongest peak of energy loss can lie far higher. Over 8 eV ε₁ often grazes zero, so the plasmon can be many eV wide, and another zero could have counted. Its energy hasn't been tested against measurement.", "The remaining notes are on the crystal's structure and ground state.", "r²SCAN+U can choose the wrong magnetic order, or give one to a crystal that really has none."], "caution": "The crystal's structure or ground state is in some doubt; see the notes after the results.", "values": {"unscreened_plasma_energy_of_free_electrons_eV": 1.4, "lowest_plasmon_eV": 12.42, "interband_onset_eV": null, "reflectance_percent": {"450 nm": 15, "550 nm": 20, "633 nm": 20, "650 nm": 19}, "permittivity_at_633_nm": {"ε1": 6.4, "ε2": 1.9}, "dip_in_reflectance": {"wavelength_nm": 470, "reflectance_percent": 14}, "interband_ε2": {"0.5 eV": 4.4, "0.75 eV": 4.4, "1 eV": 1.2, "1.25 eV": 0.6, "1.5 eV": 0.92, "2 eV": 2.1, "3 eV": 0.91, "5 eV": 6.8}, "colour_CIELAB": {"L*": 51, "a*": -1, "b*": 9, "C*": 9}, "sunlight_absorbed_by_an_opaque_piece_percent": 82, "daylight_through_a_10_nm_film_percent": 73, "absorption_of_a_small_sphere_in_water_um2_per_um3": {"400 to 700 nm": 5.7, "700 to 1350 nm": 2.4}, "mean_interband_ε2_from_800_to_2500_nm": 2.3}, "structure": {"cell": {"a": 7.544}, "sites": [["La", "2a", 0, 0, 0], ["Cr", "6b", 0, 0.5, 0.5], ["Ti", "8c", 0.25, 0.25, 0.25], ["O", "24g", 0, 0.1822, 0.2989]], "relaxed_in": "r²SCAN+U (U = 1 eV on Cr and 1.4 eV on Ti)", "starting_structure": "a calculated one from the Open Quantum Materials Database"}, "ground_state": {"method": "r²SCAN+U", "program": "dft", "energy_above_hull_meV_per_atom": 29, "magnetic_order": "ferromagnetic", "kind_of_order_is_decided_in_this_method": false}, "notes_on_the_results": {"notes": ["The mean ε₁ first rises through zero at 0.46 eV, but with an ε₂ of 5.3 that is too damped to count as a plasmon. The lowest zero that is sharp, or has little loss, is the plasmon at 12.42 eV.", "Up to 8 eV, the mean ε₂ of the transitions between bands has local peaks of 5.8 at 0.6 eV, 2.8 at 2.3 eV, 6.8 at 5.0 eV and 6.5 at 7.1 eV. It is already over 1 at 0.3 eV, the lowest energy that is looked at, so no onset is given. But it falls under 1 higher up. Counting only energies below 5 eV, it stays there longest from 2.91 eV, and that stretch ends at 3.79 eV. A clear window, in which it stays under 1 just above the plasmon, is looked for only where the plasmon lies under 5 eV.", "Between 0.5 and 5 eV, a small sphere of it in water absorbs with its most prominent peak at 0.80 eV, where its cross-section for each volume is 9.9 μm² per μm³ and ε is 0.80 + 4.0i. By 5 eV that cross-section has risen further, to 28. The sphere's plasmon needs ε₁ near −3.5 and a small ε₂.", "The remaining notes are on the crystal's structure and ground state.", "The lowest calculated mixture of competing phases rests on the fitted energy of Cr, with which that metal's compounds are usually off by 0.1 eV for each of its atoms, and seldom by over 0.3. Alloys and other metal-rich compounds of Cr are left out in r²SCAN+U, and one of them might lower the mixture.", "The magnetic order is undecided, since the lowest states are too close to rank with confidence.", "The crystal comes out as a metal with its U, which suits insulators: a U favours moments, and an order of charges or orbitals that would open a gap can be missed."]}, "run_times": {"this_property": ["r²SCAN+U single point with independent-particle optics (20 atoms, 8×8×8 k-mesh, 214 bands, k·p interpolation between the k-points, spin-polarised): 57 s on 16 vCPUs (AMD EPYC)."]}}